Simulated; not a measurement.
{"conductor": "CoAl (CsCl type)", "space_group": "Pm-3m (221)", "shape": "a free-standing wire along [110]", "atoms_in_the_bare_cut's_repeat": "Al24Co24", "nominal_diameter_nm_at_PBEsol's_lattice": 1.31, "series": ["The wires of CoAl (CsCl type) along [110]", "Conductors' bare wires of about 1.25 nm in diameter"], "about": "The ballistic conductance counts the channels that are open along the current, with the atoms at rest. It's the most that this perfect periodic structure could pass, with ideal contacts, and isn't a resistivity: a real line conducts far less once it's longer than a mean free path, and roughness can scatter its surface's states most.", "method": "Plane-wave PAW DFT in VASP, in PBEsol, r²SCAN and RPBE, at 450 eV, with the datasets Al and Co, about 11 Å of vacuum and no dipole correction. The structure is PBEsol's, and in r²SCAN and RPBE it's scaled evenly to that method's own bulk volume, without being relaxed again. The self-consistent run, which gives the work function, has a Gaussian smearing of 0.06 eV, and k-points that span 60 Å or more. In its fixed potential we took the bands and their slopes at 48 k-points in PBEsol, on a mesh that is 3 times as fine near the Fermi level. Our own script then continued each level linearly across its cell of that mesh, found the chemical potential at 300 K, and averaged the number of open channels over the electrons' energies. The bulk's values are calculated likewise, along the same direction. The nominal diameter and cross-section are those of a cylinder that holds the conductor's atoms at the bulk's mean volume for an atom. The excess energy is at 0 K, over as much of the bulk crystal as its atoms make. 1 fΩ m² is 10⁻¹⁵ Ω m², and one quantum is 77.5 µS.", "structure_found_by": "Of the round cuts of about this diameter through the crystal, we took the one that breaks the fewest bonds for its girth and keeps near the formula, by a count of bonds and not by DFT. It keeps PBEsol's bulk lattice along its axis, in the shortest repeat. PBEsol relaxed all its atoms, both as cut and from a shaken start with no symmetry. The shaken one ended no lower, to within 13 meV, so PBEsol then relaxed the other. Longer repeats and other packings weren't searched, so it needn't be the lowest form, and a real wire might reconstruct or break up. PBEsol's relaxation has 0.1 eV of smearing, and k-points that span 40 Å or more. With those it also tried a start with parallel moments and one with mixed signs. The cell is 0.368 eV lower with moments, so it was relaxed again with them, and the other methods start from those. Each method's final run also started from larger moments, whose state is taken, with no further relaxation, if it's over 3 meV lower. Another magnetic order may be lower still.", "tests": "Our sums gave free electrons' exact conductance within 1% in one, two and three dimensions, but they can miscount at a node or a small gap, usually upwards, unless the mesh there is very fine. Several metals' bulk conductances are within about 1% of those that a second code, our DFT code, gave by another method, and CoSi's and CuAl2's within 3%. A finer mesh moved most tested bulks' by at most about 1%. In six wires, of Cu, Ru, Mo, NiAl, CoSi and NbAs, a cutoff of 600 eV, 5 Å more vacuum or denser k-points in the self-consistent run moved r²SCAN's conductance by at most 1.3%, its excess energy by 0.2% and its work function by 0.09 eV (2%). Two other settings matter more. ", "lab_check": "The conductance hasn't been checked against measurements. The work functions missed our check, on 24 clean faces of ten elements, in films of 1.5 nm or more, against Derry, Kern and Worth's recommended values (as arXiv:1902.07811 quotes them). On average r²SCAN's were 0.28 eV (5.9%) off, PBEsol's 0.20 eV (4.2%) and RPBE's 0.41 eV (8.7%), mostly too low, where our mark was 5%. Their changes between faces were 38 to 43% off, against a mark of 35%, though about 89% had the right sign.", "results": {"PBEsol": {"ballistic_conductance_along": {"[110]": {"in_quanta_of_2e2_over_h": 7.15, "per_area_of_the_cross_section_per_fOhm_m2": 0.409, "the_bulk's_per_fOhm_m2": 0.436, "over_the_bulk's": 0.939, "quanta_with_the_chemical_potential_shifted_by_eV": {"-0.2": 7.91, "-0.1": 6.25, "+0.1": 8.27, "+0.2": 8.22}, "percent_in_the_up_spin": 48, "conductivity_over_the_bulk's_if_all_states_had_one_lifetime": 0.546}}, "density_of_states_at_the_chemical_potential_per_eV_and_atom_of_the_conductor": 0.564, "the_bulk's_density_of_states": 0.343, "work_function_eV": 4.39, "excess_energy_eV_per_atom": 0.628, "excess_energy_per_nominal_surface_J_m2": 2.94, "moments_in_the_atoms'_spheres_muB": {"least": -0.07, "most": 1.24, "sum": 7.62}}, "r²SCAN": {"lengths_scaled_by": 0.9994, "ballistic_conductance_along": {"[110]": {"in_quanta_of_2e2_over_h": 7.86, "per_area_of_the_cross_section_per_fOhm_m2": 0.451, "the_bulk's_per_fOhm_m2": 0.379, "over_the_bulk's": 1.19, "quanta_with_the_chemical_potential_shifted_by_eV": {"-0.2": 8.52, "-0.1": 7.64, "+0.1": 7.87, "+0.2": 6.68}, "percent_in_the_up_spin": 44, "conductivity_over_the_bulk's_if_all_states_had_one_lifetime": 0.97}}, "density_of_states_at_the_chemical_potential_per_eV_and_atom_of_the_conductor": 0.31, "the_bulk's_density_of_states": 0.299, "work_function_eV": 4.29, "excess_energy_eV_per_atom": 0.59, "excess_energy_per_nominal_surface_J_m2": 2.76, "moments_in_the_atoms'_spheres_muB": {"least": -0.89, "most": 1.68, "sum": 10.13}}, "RPBE": {"lengths_scaled_by": 1.0172, "ballistic_conductance_along": {"[110]": {"in_quanta_of_2e2_over_h": 7.96, "per_area_of_the_cross_section_per_fOhm_m2": 0.441, "the_bulk's_per_fOhm_m2": 0.419, "over_the_bulk's": 1.05, "quanta_with_the_chemical_potential_shifted_by_eV": {"-0.2": 7.54, "-0.1": 7.01, "+0.1": 7.65, "+0.2": 8.16}, "percent_in_the_up_spin": 49, "conductivity_over_the_bulk's_if_all_states_had_one_lifetime": 0.675}}, "density_of_states_at_the_chemical_potential_per_eV_and_atom_of_the_conductor": 0.507, "the_bulk's_density_of_states": 0.374, "work_function_eV": 4.21, "excess_energy_eV_per_atom": 0.526, "excess_energy_per_nominal_surface_J_m2": 2.37, "moments_in_the_atoms'_spheres_muB": {"least": -0.23, "most": 1.38, "sum": 8.82}}}, "agreement_on_the_conductance_per_area": {"[110]": {"range_across_methods_as_percent_of_their_mean": 10, "it_is": "above the bulk's in some methods, and below it in others"}}, "inside_the_wire": {"about": "In PBEsol. The shares of the conductance along [110] weigh each state by its projections on the atoms' spheres, which favour d orbitals.", "a_bond_joins_atoms_of_the_ideal_cut_within_A": 2.93, "percent_of_the_bulk's_bonds_lost": 20, "mean_change_in_a_bond's_length_percent": -0.8, "widest_distance_across_between_nuclei_A": 12.5, "percent_of_atoms_that_lost_a_bond": 58, "percent_of_the_conductance_on_those": 74}, "structure_in_PBEsol": {"repeat_A": [[3.9926, 0.0, 0.0]], "currents'_directions": {"[110]": [1.0, 0.0, 0.0]}, "atoms_A": [["Co", 0.0, 5.008, 9.657], ["Al", 1.996, 4.986, 11.05], ["Co", 1.996, 6.942, 9.657], ["Al", 0.0, 6.964, 11.05], ["Co", 0.0, 4.976, 12.45], ["Al", 1.996, 4.954, 8.239], ["Co", 1.996, 6.974, 12.45], ["Al", 0.0, 6.996, 8.239], ["Co", 1.996, 3.003, 9.68], ["Al", 0.0, 3.016, 11.046], ["Co", 0.0, 8.947, 9.68], ["Co", 1.996, 3.024, 12.423], ["Al", 1.996, 8.934, 11.046], ["Al", 0.0, 3.046, 8.295], ["Al", 1.996, 5.002, 13.835], ["Co", 0.0, 5.003, 6.86], ["Co", 1.996, 6.947, 6.86], ["Al", 0.0, 6.948, 13.835], ["Co", 0.0, 8.926, 12.422], ["Al", 1.996, 8.904, 8.295], ["Al", 0.0, 2.944, 13.887], ["Co", 1.996, 2.896, 6.881], ["Co", 0.0, 1.08, 9.656], ["Al", 1.996, 0.839, 11.001], ["Co", 0.0, 9.054, 6.881], ["Al", 1.996, 9.006, 13.887], ["Co", 0.0, 4.939, 15.282], ["Al", 1.996, 4.821, 5.466], ["Co", 1.996, 7.011, 15.282], ["Co", 0.0, 1.091, 12.357], ["Al", 0.0, 7.129, 5.466], ["Al", 1.996, 0.847, 8.294], ["Al", 0.0, 11.111, 11.001], ["Co", 1.996, 10.87, 9.656], ["Co", 1.996, 3.056, 15.161], ["Al", 0.0, 2.997, 5.454], ["Al", 0.0, 11.103, 8.294], ["Co", 1.996, 10.859, 12.357], ["Co", 0.0, 1.159, 7.006], ["Al", 1.996, 1.022, 13.7], ["Co", 0.0, 8.894, 15.161], ["Al", 1.996, 8.953, 5.454], ["Al", 0.0, 10.928, 13.7], ["Al", 1.996, 4.968, 16.543], ["Co", 1.996, 10.791, 7.006], ["Co", 0.0, 5.24, 4.153], ["Co", 1.996, 6.71, 4.153], ["Al", 0.0, 6.982, 16.543]], "their_moments_muB": [0.05, 0.0, 0.05, 0.0, -0.06, 0.0, -0.06, 0.0, 0.08, 0.0, 0.08, -0.02, 0.0, -0.01, 0.0, 0.09, 0.09, 0.0, -0.02, -0.01, 0.0, 0.16, 0.44, 0.0, 0.16, 0.0, 0.21, -0.02, 0.21, 0.01, -0.02, -0.02, 0.0, 0.44, 0.67, -0.03, -0.02, 0.01, 1.14, 0.0, 0.67, -0.03, 0.0, -0.01, 1.14, 1.25, 1.25, -0.01]}, "run_times": ["PBEsol relaxation of a bulk crystal, in VASP (2 atoms): 5 s on 16 vCPUs (AMD EPYC).", "PBEsol bands of a bulk crystal, in VASP (2 atoms): 82 s on 16 vCPUs (AMD EPYC).", "r²SCAN relaxation of a bulk crystal, in VASP, 2 runs (2 atoms): 16 to 30 s each on 16 vCPUs (AMD EPYC).", "r²SCAN bands of a bulk crystal, in VASP (2 atoms): 194 s on 16 vCPUs (AMD EPYC).", "RPBE relaxation of a bulk crystal, in VASP, 2 runs (2 atoms): 6 to 12 s each on 16 vCPUs (AMD EPYC).", "RPBE bands of a bulk crystal, in VASP (2 atoms): 70 s on 16 vCPUs (AMD EPYC).", "PBEsol relaxation of a wire, in VASP, 4 runs (48 atoms): 495 to 2,472 s each on 32 vCPUs (AMD EPYC, Intel Xeon).", "PBEsol single point of a wire, in VASP, 3 runs (48 atoms): 1,121 to 2,142 s each on 32 vCPUs (AMD EPYC, Intel Xeon).", "PBEsol bands of a wire, in VASP (48 atoms): 4,379 s on 32 vCPUs (AMD EPYC).", "PBEsol single point of a bulk crystal, in VASP (2 atoms): 14 s on 16 vCPUs (AMD EPYC).", "r²SCAN bands of a wire, in VASP (48 atoms): 13,777 s on 32 vCPUs (AMD EPYC).", "r²SCAN single point of a wire, in VASP (48 atoms): 2,902 s on 32 vCPUs (AMD EPYC).", "r²SCAN single point of a bulk crystal, in VASP (2 atoms): 35 s on 16 vCPUs (Intel Xeon).", "RPBE bands of a wire, in VASP (48 atoms): 6,415 s on 32 vCPUs (AMD EPYC).", "RPBE single point of a wire, in VASP (48 atoms): 1,315 s on 32 vCPUs (AMD EPYC).", "RPBE single point of a bulk crystal, in VASP (2 atoms): 23 s on 16 vCPUs (AMD EPYC)."]}